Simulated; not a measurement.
{"formula": "Mg8Rh2In", "space_group": "C2/m", "property": "Bader charges", "method": {"name": "r²SCAN, with Bader's analysis of the density", "program": "our DFT code", "known_error": "In our tests on over 100 crystals, our DFT code's and VASP's mean charges of an element differed by 0.01 e in the median, and by about 0.3 e at most, in perchlorates, where our DFT code's match a calculation with all the electrons."}, "notes": ["Sites are numbered by element in the order of the structure's list, and are given only where an element's atoms differ by 0.05 e or more.", "A Bader charge is not an oxidation state: in a salt it's usually smaller, and in an alloy it also counts how the atoms share the space.", "Our own script averages the atoms' charges, and gives any maximum of the density on a bond between two like atoms of a non-metal or metalloid to those atoms.", "Electrons between the atoms, as in an electride, count as an atom's unless the density has a maximum there."], "values": {"mean_charges_e": {"Mg": 1.38, "Rh": -4.15, "In": -2.76}, "charges_of_unlike_sites_e": {"Mg1": 1.41, "Mg2": 1.32, "Mg3": 1.4}, "mean_basin_volumes_Å3": {"Mg": 8.7, "Rh": 52.2, "In": 53.4}}, "structure": {"cell": {"a": 8.14, "b": 11.735, "c": 4.85, "beta": 101.23}, "sites": [["Mg", "4g", 0, 0.256, 0], ["Mg", "4i", 0.3712, 0, 0.1768], ["Mg", "8j", 0.1876, 0.1367, 0.5681], ["Rh", "4h", 0, 0.3296, 0.5], ["In", "2a", 0, 0, 0]], "relaxed_in": "r²SCAN", "starting_structure": "a calculated one from the Alexandria database"}, "ground_state": {"method": "r²SCAN", "program": "our DFT code", "energy_above_hull_meV_per_atom": 89, "magnetic_order": "none"}, "run_times": {"this_property": ["Our DFT code, r²SCAN single point with Bader charges (11 atoms, 441 k-points): 19 s on 16 vCPUs (AMD EPYC)."]}}